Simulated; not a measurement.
{"formula": "SrPdPt2Ge2", "space_group": "P-3m1", "property": "electric field gradients and quadrupole couplings", "method": {"name": "r²SCAN", "program": "our DFT code", "known_error": "These runs use's own PAW data, which differ from the ground state's."}, "notes": ["The gradients are for atoms at rest. Vzz is the tensor's principal value of largest size. A coupling is the size of eQVzz/h, for the isotope's tabulated quadrupole moment Q (Stone, IAEA, INDC(NDS)-0833, 2021).", "Spin–orbit coupling is left out, which can move the gradients at and beside Pt. In our tests it moved some heavy elements' by next to nothing, and Bi's in Bi₂Se₃ by over half.", "We haven't compared a gradient at Pt with measurement, so the known error doesn't cover it."], "caution": "Some of these results are doubtful; see the notes after them.", "values": {"sites": {"Sr": {"Vzz_1e21_V_per_m2": -2.44, "asymmetry": 0.0, "isotope": "87Sr", "quadrupole_coupling_size_MHz": 18.0, "highest_NQR_line_MHz": 2.99}, "Pd": {"Vzz_1e21_V_per_m2": 2.55, "asymmetry": 0.0, "isotope": "105Pd", "quadrupole_coupling_size_MHz": 40.7, "highest_NQR_line_MHz": 12.2}, "Pt": {"Vzz_1e21_V_per_m2": 5.86, "asymmetry": 0.0, "Vzz_axis": "along c (towards a neighbouring Ge)"}, "Ge": {"Vzz_1e21_V_per_m2": 8.21, "asymmetry": 0.0, "isotope": "73Ge", "quadrupole_coupling_size_MHz": 38.9, "highest_NQR_line_MHz": 6.49}}}, "structure": {"cell": {"a": 4.303, "c": 7.23}, "sites": [["Sr", "1a", 0, 0, 0], ["Pd", "1b", 0, 0, 0.5], ["Pt", "2d", "1/3", "2/3", 0.3189], ["Ge", "2d", "1/3", "2/3", 0.6875]], "relaxed_in": "r²SCAN", "starting_structure": "a calculated one from the Alexandria database"}, "ground_state": {"method": "r²SCAN", "program": "our DFT code", "energy_above_hull_meV_per_atom": 11, "magnetic_order": "none"}, "notes_on_the_results": {"notes": ["At Pt, a coarser mesh of k-points changes the gradient by 10%.", "By Löwdin's projections in our DFT code, Pt's d orbitals hold 8.99 electrons, and dxy + dx²−y² − (dxz + dyz)/2 − dz² is −0.10, with z along the axis of Vzz. These counts move charge from anions to cations, so they compare only between sites with like neighbours, and to about 0.03 electron. A positive imbalance makes Vzz more positive, but uneven p orbitals, which aren't counted, often outweigh it.", "The gradient at Pd and Pt is what is left of large parts that cancel. In our repeats of gradients over 0.3 × 10²¹ V/m² that passed our other checks, our DFT code's and VASP's sizes differed by over a quarter at 3 of 36 sites of Pd.", "At Sr, Pd and Ge, a coarser mesh of k-points may change the gradient by up to a quarter, or by 0.04 × 10²¹ V/m² where it is small."]}, "run_times": {"this_property": ["Our DFT code, r²SCAN single point with electric field gradients (6 atoms, 4,356 k-points): 70 s on 4 vCPUs (Intel Xeon).", "Our DFT code, r²SCAN single point with electric field gradients on a coarser k-mesh as a check (6 atoms, 1,944 k-points): 60 s on 4 vCPUs (Intel Xeon).", "Our DFT code, r²SCAN single point (6 atoms, 972 k-points): 23 s on 4 vCPUs (AMD EPYC).", "Together these used 10 vCPU-minutes."]}}